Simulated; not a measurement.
{"formula": "SrRuO4", "space_group": "I4_1/a", "property": "vacancy", "of": {"defect": "O vacancy", "charge": 0}, "method": {"name": "r²SCAN supercell, relaxed in a fixed cell", "program": "our DFT code", "known_error": "In 25 pure metals the vacancy's energy was 0.3 eV from the measured one on average and up to 1.1 eV off, and O's in twelve oxides 0.8 eV and up to 1.9; no alloy or metallic compound was checked, and of magnetic compounds only two oxides, whose O vacancies were 0.3 and 0.9 eV too high."}, "notes": ["It is in an antiferromagnetic supercell of 72 atoms that repeats every 10.4 Å.", "In the compound the chemical potential of O is at most its element's, and wherever it is lower, the vacancy costs less by as much.", "Only the neutral defect was calculated, though in a crystal with a gap a charged one may cost less.", "The remaining notes are on the crystal's structure and ground state.", "r²SCAN can choose the wrong magnetic order, or give one to a crystal that really has none."], "caution": "The crystal's structure or ground state is in some doubt; see the notes after the results.", "structure": {"origin_choice": 2, "cell": {"a": 5.379, "c": 12.095}, "sites": [["Sr", "4a", 0, 0.25, 0.125], ["Ru", "4b", 0, 0.25, 0.625], ["O", "16f", 0.1367, 0.0101, 0.7052]], "relaxed_in": "r²SCAN", "starting_structure": "a calculated one from the Open Quantum Materials Database"}, "values": {"formation_energy_with_its_atom_put_in_its_element_eV": 2.45, "the_same_with_no_atom_moved_eV": 3.01, "element_as": "O₂ molecules", "change_of_net_moment_muB": 0.0}, "ground_state": {"method": "r²SCAN", "program": "our DFT code", "energy_above_hull_meV_per_atom": 0, "magnetic_order": "antiferromagnetic"}, "notes_on_the_results": {"notes": ["A magnetic order or a slight distortion makes its O atoms unlike, and this is the cheapest that was calculated.", "Relaxing moves the nearest atom, Ru, by 0.26 Å outwards. The only distance that shortens by 0.4 Å or more, to under 3.6 Å, is O–Sr, from 3.82 to 3.41 Å.", "The crystal's gap in r²SCAN is 0.89 eV, and the vacancy leaves no level deep in it, and no free electrons or holes. Its filled levels lie in the valence band or near it, so any electrons that it frees lie that low, which doesn't rule out a deep donor.", "A learned potential (PET-OMat) gave DFT its first guesses, and found no other low minimum by pushing the atoms around this vacancy. From the undistorted crystal, DFT reached the same energy. Also relaxed: another O, at the same energy (its largest move is O's 0.37 Å); a third O, at the same energy (its largest move is O's 0.42 Å and its shortest new contact is O–Sr at 3.41 Å); a fourth O, 0.01 eV higher (its largest move is O's 0.38 Å).", "The remaining notes are on the crystal's structure and ground state.", "An estimate puts this formula's other structure higher. It rests on a stored DFT result in VASP's r²SCAN, shifted by a fit to the scale of our DFT code's r²SCAN. Only the shift depends on a structure that a learned potential relaxed.", "Without a U, the gap in r²SCAN of a compound with moments on an open d shell can be several times too narrow.", "The ground state leaves out spin–orbit coupling, which is strong on Ru, and can change or remove the moments, and with them the order and any gap."]}, "run_times": {"this_property": ["The learned potential PET-OMat, relaxations of a supercell with a vacancy (71 atoms, 4 defect positions): 2.0 min on 16 vCPUs (Intel Xeon).", "Our DFT code, r²SCAN relaxation in a fixed cell, 6 runs (12 k-points, spin-polarised): from 1.7 min (72 atoms, 7 steps) to 2.6 min (71 atoms, 8 steps) on 16 vCPUs (AMD EPYC), summing to 13 min.", "Our DFT code, r²SCAN single point, 3 runs (spin-polarised): from 48 s (24 atoms, 36 k-points) to 4.0 min (71 atoms, 12 k-points) on 4 vCPUs (Intel Xeon), summing to 6.7 min.", "Our DFT code, r²SCAN single point, 7 runs (71 atoms, spin-polarised): from 52 s (12 k-points) to 3.1 min (45 k-points) on 16 vCPUs (AMD EPYC), summing to 15 min.", "Our DFT code, r²SCAN relaxation in a fixed cell, 4 runs (71 atoms, 12 k-points, spin-polarised, 7 steps): 89 s to 2.6 min each on 16 vCPUs (AMD EPYC), summing to 8.1 min.", "Together these used 11 vCPU-hours.", "Its runs, timed or not, include those on the perfect crystal, but not any shared ones behind its element's energy."]}}